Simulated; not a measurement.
{"formula": "Zn3TeS2", "space_group": "Cc", "property": "band gap", "method": {"name": "HSE06, without phonons or spin–orbit coupling, but for the values that name the coupling", "program": "dft", "known_error": "In our tests on 150 semiconductors to which it gave 1 to 4 eV, HSE06 missed the measured gap by 0.3 eV on average, and was up to about 1 eV too narrow in ionic ones."}, "notes": ["The change that spin–orbit coupling makes to the gap is from HSE06 made self-consistent with it.", "In our tests on 16 gaps under 4 eV, HSE06 with the coupling was 0.2 eV narrower than measured on average, and it can be 1 eV narrower in an ionic crystal."], "values": {"band_gap_eV": 2.58, "gap_type": "direct", "valence_top_at": "Γ", "conduction_bottom_at": "Γ", "least_direct_gap_eV": 2.58, "band_gap_with_spin_orbit_eV": 2.47, "least_direct_gap_with_spin_orbit_eV": 2.47}, "structure": {"cell": {"a": 6.892, "b": 11.945, "c": 6.883, "beta": 109.36}, "sites": [["Zn", "4a", 0, 0.0814, 0], ["Zn", "4a", 0.0364, 0.2355, 0.5023], ["Zn", "4a", 0.0449, 0.3993, 0.0326], ["Te", "4a", 0.4021, 0.0859, 0.1348], ["S", "4a", 0.4005, 0.2568, 0.6368], ["S", "4a", 0.4022, 0.4171, 0.1359]], "relaxed_in": "r²SCAN", "starting_structure": "a calculated one from the Alexandria database"}, "ground_state": {"method": "r²SCAN", "program": "dft", "energy_above_hull_meV_per_atom": 42, "band_gap_eV": 2.05, "band_gap_with_spin_orbit_eV": 1.96, "magnetic_order": "none"}, "run_times": {"this_property": ["HSE06 single point, 2 runs (12 atoms): 39 s (20 k-points) and 75 s (36 k-points) on 16 vCPUs (Intel Xeon).", "HSE06+SOC single point (12 atoms, 20 k-points): 7.6 min on 16 vCPUs (AMD EPYC).", "Together these used 2.5 vCPU-hours."]}}